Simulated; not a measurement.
{"formula": "Pd6Au5As", "space_group": "Immm", "property": "Mössbauer parameters", "of": {"nucleus": "197Au"}, "method": {"name": "r²SCAN", "program": "dft", "known_error": "Those of linear gold(I) were 11 to 38% too small, and those of square-planar gold(III) up to 1.9 mm/s off, most of all where the measured one is near zero."}, "notes": ["Spin–orbit coupling is left out, which can move the gradients at and beside Au. In our tests it moved some heavy elements' by next to nothing, and Bi's in Bi₂Se₃ by over half."], "structure": {"cell": {"a": 4.359, "b": 7.034, "c": 12.641}, "sites": [["Pd", "4g", 0, 0.2943, 0], ["Pd", "8l", 0, 0.2212, 0.3477], ["Au", "2b", 0, 0.5, 0.5], ["Au", "4i", 0, 0, 0.1538], ["Au", "4j", 0.5, 0, 0.3021], ["As", "2c", 0.5, 0.5, 0]], "relaxed_in": "r²SCAN", "starting_structure": "a calculated one from the Alexandria database"}, "values": {"sites": {"Au1": {"isomer_shift_mm_per_s": null, "quadrupole_splitting_mm_per_s": -0.45, "Vzz_1e21_V_per_m2": -4.19, "asymmetry": 0.36, "Vzz_axis": "along c"}, "Au2": {"isomer_shift_mm_per_s": null, "quadrupole_splitting_mm_per_s": 0.4, "Vzz_1e21_V_per_m2": 3.78, "asymmetry": 0.04, "Vzz_axis": "along b"}, "Au3": {"isomer_shift_mm_per_s": null, "quadrupole_splitting_mm_per_s": -0.85, "Vzz_1e21_V_per_m2": -7.86, "asymmetry": 0.35, "Vzz_axis": "along a"}}}, "ground_state": {"method": "r²SCAN", "program": "dft", "energy_above_hull_meV_per_atom": 3, "magnetic_order": "none"}, "notes_on_the_results": {"notes": ["The parameters are for atoms at rest. Velocities are for the γ ray of 77.3 keV. The splitting has the sign of eQVzz, for the ground level's tabulated quadrupole moment Q of +547 mb (Stone, IAEA, INDC(NDS)-0833, 2021). A site's number counts its element's sites in the structure's order.", "At Au1 the isomer shift comes out as +0.22 mm/s.", "At Au2 the isomer shift comes out as −0.10 mm/s.", "At Au3 the isomer shift comes out as +0.93 mm/s.", "By Löwdin's projections in the DFT code, Au1's d orbitals hold 9.75 electrons, and dxy + dx²−y² − (dxz + dyz)/2 − dz² is 0.00, with z along the axis of Vzz; Au2's d orbitals hold 9.77 electrons, and dxy + dx²−y² − (dxz + dyz)/2 − dz² is −0.01, with z along the axis of Vzz; Au3's d orbitals hold 9.75 electrons, and dxy + dx²−y² − (dxz + dyz)/2 − dz² is +0.01, with z along the axis of Vzz. These counts move charge from anions to cations, so they compare only between sites with like neighbours, and to about 0.03 electron. A positive imbalance makes Vzz more positive, but uneven p orbitals, which aren't counted, often outweigh it.", "The isomer shift is against a source in Pt, from the density at the nucleus by a straight line that is fitted to the measured shifts of 12 sites. It misses those by nearly a fifth of their range, so the shift isn't given as a value."]}, "run_times": {"this_property": ["r²SCAN single point with electric field gradients (12 atoms, 1,080 k-points): 75 s on 4 vCPUs (Intel Xeon).", "r²SCAN single point with electric field gradients on a coarser k-mesh as a check (12 atoms, 480 k-points): 84 s on 4 vCPUs (Intel Xeon).", "r²SCAN single point (12 atoms, 480 k-points): 16 s on 16 vCPUs (AMD EPYC).", "Together these used 15 vCPU-minutes."]}}